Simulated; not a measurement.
{"formula": "TeF6", "space_group": "Pnma", "property": "Bader charges", "method": {"name": "r²SCAN+rVV10, with Bader's analysis of the density", "program": "our DFT code", "known_error": "In our tests on over 100 crystals, our DFT code's and VASP's mean charges of an element differed by 0.01 e in the median, and by about 0.3 e at most, in perchlorates, where our DFT code's match a calculation with all the electrons."}, "notes": ["A Bader charge is not an oxidation state: in a salt it's usually smaller, and in an alloy it also counts how the atoms share the space.", "Our own script averages the atoms' charges, and gives any maximum of the density on a bond between two like atoms of a non-metal or metalloid to those atoms.", "The values leave out spin–orbit coupling.", "The remaining notes are on the crystal's structure and ground state.", "In a crystal of molecules, the gap in r²SCAN+rVV10 was typically 35 to 45% narrower than by G₀W₀ in our tests."], "values": {"mean_charges_e": {"Te": 3.87, "F": -0.65}, "mean_basin_volumes_Å3": {"Te": 7.5, "F": 14.8}}, "structure": {"cell": {"a": 9.297, "b": 8.451, "c": 4.897}, "sites": [["Te", "4c", 0.1268, 0.25, 0.0902], ["F", "4c", 0.0084, 0.25, 0.7902], ["F", "4c", 0.2445, 0.25, 0.3916], ["F", "8d", 0.0152, 0.0964, 0.2495], ["F", "8d", 0.2391, 0.0967, 0.9324]], "relaxed_in": "r²SCAN+rVV10", "starting_structure": "a calculated one from the Materials Project"}, "ground_state": {"method": "r²SCAN+rVV10", "program": "our DFT code", "energy_above_hull_meV_per_atom": 0, "magnetic_order": "none"}, "run_times": {"this_property": ["Our DFT code, r²SCAN+rVV10 single point with Bader charges (28 atoms, 108 k-points): 11 s on 16 vCPUs (AMD EPYC)."]}}